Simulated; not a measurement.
{"material": "amorphous SiO₂/largely crystalline HfO₂ with an oxide layer of 50% Ho and 50% W", "family": "dipole layers between amorphous silica and largely crystalline hafnia", "design": {"dopant": "W", "codopant": "Ho", "share": 50}, "added_cations_1e14_per_cm2": {"Ho": 3.63, "W": 3.63}, "method": "Learned potentials made this structure. NEP89 quenched the two films, and PET-MAD relaxed them, and then, with every mass set to 25 u, melted the middle of the stack at 5000 K, held it at 3200 K for 4.5 ps, cooled it to 1400 K in 9 ps and then to 100 K, and relaxed it. r²SCAN in our DFT code at 500 eV (PAW, Γ point, dipole correction) then relaxed it for up to 12 steps, towards 0.12 eV/Å. Atoms tagged 0 stayed where the potentials put them, and those tagged 2 moved as one body. The undoped stacks' and crystalline oxides' values were calculated beforehand in our DFT code, with the same PAW files. A threshold shift is the vacuum step of a blank, which is the same stack with a layer of HfO₂, less this stack's. The learned potential is poor for open 4f shells, so it melted Y in place of Ho, and only the DFT relaxation tells the two apart. There Ho is trivalent, with its 4f electrons held in the core, so their levels are left out of the gap.", "check_against_measurements": "This method missed its check: for six elements, differences between mean shifts were 0.32 V off, where 0.25 was allowed and predicting no change gives 0.44. That supports a large change's direction, and not its size. The other quantities are unchecked. No measured shift was compared for Ho. No measured shift was compared for W.", "limits": "There is no silicon channel, gate metal or fixed charge, and the layer was put at the interface by hand. The potentials have no explicit long-range electrostatics. PET-MAD's energies favour large dipoles more than r²SCAN's do, so it probably exaggerates differences between layers. The slab's free faces can set its gap. The melt's height is fixed by an assumed volume for each oxide, which the added thickness mostly repeats.", "note": "This is one small glass. Its step scatters from glass to glass by 0.6 to 1.2 V, depending on the layer, so only the mean of many is a prediction. A state's shares are as our DFT code divides it among the atoms, and another division would give other shares.", "caution": "Some of these results are doubtful; see the notes after them.", "zero_of_the_shifts": "The blank only adds HfO₂ to HfO₂, which should shift nothing, yet its vacuum step lies 0.26 ± 0.05 V from that of the stack with no layer, for an unknown cause. So the zero of these shifts is unsure by about that much, and those from the blank were mostly more negative than the measured ones. This layer's mean shift is negative from the blank and positive from the stack with no layer, so the calculation doesn't show which way it moves a threshold.", "threshold_shift_of_all_cells_V": {"mean": -0.226, "standard_error": 0.082, "cells": 126, "mean_from_the_stack_with_no_layer": 0.037}, "r2SCAN": {"vacuum_step_hafnia_less_silica_eV": -1.868, "slab_gap_eV": 2.554, "highest_filled_state_shares": {"O": 0.96, "Si": 0.0, "Hf": 0.02, "W": 0.01, "Ho": 0.01}, "lowest_empty_state_shares": {"O": 0.37, "Si": 0.0, "Hf": 0.07, "W": 0.57, "Ho": 0.0}, "threshold_shift_V": 0.038, "largest_force_left_eV_per_angstrom": 0.112, "dopants": {"Ho": {"effective_coordination_number": 5.79, "oxygen_bond_angstrom": 2.277, "share_of_its_oxygens_on_Si": 0.14, "share_of_its_oxygens_on_Hf": 0.57}, "W": {"effective_coordination_number": 4.55, "oxygen_bond_angstrom": 1.844, "share_of_its_oxygens_on_Si": 0.2, "share_of_its_oxygens_on_Hf": 0.45}}, "Si_O_Si_bridges": 46, "oxygens_on_one_Si": 5, "O_O_bonds": 0}, "structure_from_the_learned_potentials": {"cell_angstrom": [10.5, 10.5, 30.0], "elements": "O O Si O O Si O O O O Si Si O Si O O Si Si Si O Si O O O Si Si O O O O Si Si O O O O Si O O O O O Si O Si Si O Si O O O O Si O O O O O O O O Si O Si Si Si O O Si O O O O O Hf O O O O O O Hf Hf Hf Hf O Hf Hf O O O O O O O Hf O Hf O O O O O O Hf O Hf Hf O O Hf O Hf O O O O O Hf Hf Hf O O Hf O O O Hf O O O Hf Hf O O Hf O O O O Hf Hf O O O O O O O O O O O W O O O O Ho O W Ho O W Ho O O Ho O W", "tags": "10011100110111100111001010010100011010000001010000110001011001111111010121122121211112211111222221211221122211222122111111112222111221221211222211111111111111111111111111", "positions_angstrom": [[0.088, 5.846, 10.06], [4.109, 6.675, 7.416], [1.584, 4.051, 7.939], [7.976, 2.538, 12.753], [7.819, 6.173, 10.334], [1.42, 5.108, 10.689], [2.352, 7.379, 5.662], [8.678, 5.124, 7.556], [4.196, 1.973, 10.205], [8.943, 3.647, 9.654], [1.629, 8.667, 6.383], [9.272, 5.889, 10.983], [9.612, 9.789, 11.794], [1.239, 9.368, 9.361], [6.465, 0.19, 12.358], [1.655, 8.47, 8.009], [7.398, 9.168, 8.472], [0.023, 8.47, 11.948], [6.743, 1.562, 13.211], [3.556, 3.718, 11.99], [3.836, 0.393, 6.241], [2.869, 3.189, 7.471], [3.722, 6.145, 13.227], [0.127, 3.354, 7.775], [3.83, 5.34, 11.808], [7.943, 5.652, 6.192], [7.91, 9.407, 5.372], [10.33, 10.216, 9.302], [6.96, 10.434, 7.552], [1.084, 8.442, 10.718], [5.672, 6.67, 7.835], [6.789, 10.482, 5.931], [5.194, 10.15, 5.691], [2.366, 10.481, 9.667], [4.917, 8.571, 12.595], [5.534, 3.272, 6.597], [9.14, 10.498, 10.407], [0.074, 8.82, 5.895], [6.182, 8.06, 8.531], [6.534, 6.389, 6.504], [7.602, 4.289, 5.32], [2.514, 9.981, 5.989], [3.943, 3.288, 6.241], [4.86, 9.988, 10.267], [9.007, 8.393, 6.098], [5.014, 10.043, 11.906], [3.984, 0.674, 7.846], [2.973, 6.073, 6.41], [8.116, 2.613, 7.222], [3.692, 1.853, 5.487], [1.162, 4.75, 12.239], [1.762, 4.015, 9.558], [9.042, 3.619, 8.07], [3.614, 4.779, 5.587], [7.008, 1.477, 5.287], [5.36, 5.731, 11.358], [8.846, 6.849, 5.545], [2.82, 5.976, 10.723], [9.666, 7.086, 12.043], [8.65, 8.45, 7.696], [5.913, 5.393, 8.804], [3.872, 0.538, 9.459], [5.465, 2.507, 12.88], [8.299, 3.073, 11.103], [4.25, 2.236, 11.833], [6.498, 5.205, 10.286], [7.836, 9.662, 9.918], [6.768, 3.669, 10.731], [7.038, 2.917, 6.056], [8.738, 1.514, 10.666], [1.665, 5.462, 7.161], [3.859, 0.678, 12.341], [0.458, 6.016, 24.707], [6.622, 4.322, 18.996], [7.854, 4.266, 20.566], [8.098, 7.757, 22.698], [5.377, 0.762, 22.893], [9.296, 2.422, 20.998], [8.142, 2.506, 24.653], [7.213, 6.945, 12.967], [0.452, 2.516, 24.712], [0.055, 9.515, 19.483], [7.742, 7.821, 20.584], [5.282, 6.012, 19.223], [10.302, 6.274, 19.217], [0.45, 9.519, 24.714], [6.85, 4.257, 24.28], [2.621, 7.716, 20.501], [1.479, 9.464, 20.874], [3.437, 4.144, 15.434], [6.717, 2.49, 20.729], [3.98, 6.009, 21.044], [8.098, 4.255, 22.695], [8.142, 9.502, 24.659], [5.377, 4.262, 22.89], [1.6, 7.767, 24.284], [0.127, 0.764, 22.896], [7.815, 0.767, 20.552], [2.848, 7.773, 22.698], [8.239, 2.178, 16.899], [6.592, 7.64, 18.787], [8.098, 0.754, 22.7], [5.377, 7.765, 22.892], [5.811, 7.713, 15.139], [2.838, 4.289, 20.625], [0.125, 7.767, 22.897], [4.262, 2.513, 23.179], [6.848, 7.758, 24.283], [4.035, 0.946, 19.072], [5.393, 10.374, 16.829], [1.598, 0.767, 24.287], [8.147, 6.001, 24.653], [9.513, 2.511, 23.182], [3.929, 2.507, 21.067], [5.701, 2.51, 24.707], [2.893, 9.518, 24.658], [1.509, 5.762, 20.278], [7.931, 9.798, 16.686], [5.358, 2.563, 19.075], [9.192, 3.956, 16.832], [5.271, 4.346, 16.004], [9.26, 9.573, 21.067], [1.22, 0.75, 19.181], [2.786, 0.701, 20.588], [2.848, 4.265, 22.694], [2.898, 6.017, 24.648], [2.896, 2.52, 24.656], [9.515, 6.011, 23.181], [9.232, 6.05, 20.947], [6.854, 1.207, 14.788], [9.133, 7.982, 19.109], [9.511, 9.514, 23.185], [6.847, 0.757, 24.285], [3.947, 9.526, 20.97], [5.704, 6.011, 24.704], [4.265, 6.014, 23.176], [9.327, 0.791, 19.097], [0.127, 4.262, 22.896], [6.698, 6.051, 20.797], [6.715, 9.562, 20.645], [1.603, 4.264, 24.282], [4.261, 9.514, 23.183], [5.7, 9.51, 24.711], [2.848, 0.771, 22.701], [0.397, 2.836, 17.686], [9.435, 5.943, 17.459], [9.448, 4.05, 19.172], [3.949, 7.648, 19.046], [7.545, 4.812, 16.02], [8.999, 4.515, 11.877], [10.082, 4.237, 15.068], [0.284, 9.031, 16.417], [1.131, 7.842, 19.003], [5.562, 7.0, 13.562], [6.73, 0.903, 18.722], [5.417, 5.934, 17.174], [5.913, 5.177, 14.168], [5.572, 2.646, 17.051], [1.74, 4.712, 14.331], [0.661, 8.627, 13.465], [10.493, 2.285, 19.328], [7.443, 7.099, 16.818], [1.351, 6.636, 15.391], [0.173, 7.912, 15.114], [8.219, 5.063, 13.934], [9.022, 7.199, 15.033], [4.033, 4.248, 19.03], [5.205, 9.545, 18.931], [1.361, 2.839, 20.428], [6.952, 0.759, 16.645]]}, "structure_after_r2SCAN": {"cell_angstrom": [10.5, 10.5, 30.0], "elements": "O O Si O O Si O O O O Si Si O Si O O Si Si Si O Si O O O Si Si O O O O Si Si O O O O Si O O O O O Si O Si Si O Si O O O O Si O O O O O O O O Si O Si Si Si O O Si O O O O O Hf O O O O O O Hf Hf Hf Hf O Hf Hf O O O O O O O Hf O Hf O O O O O O Hf O Hf Hf O O Hf O Hf O O O O O Hf Hf Hf O O Hf O O O Hf O O O Hf Hf O O Hf O O O O Hf Hf O O O O O O O O O O O W O O O O Ho O W Ho O W Ho O O Ho O W", "tags": "10011100110111100111001010010100011010000001010000110001011001111111010121122121211112211111222221211221122211222122111111112222111221221211222211111111111111111111111111", "positions_angstrom": [[0.103, 5.896, 9.997], [4.109, 6.675, 7.416], [1.584, 4.051, 7.939], [7.985, 2.607, 12.741], [7.842, 6.191, 10.3], [1.445, 5.182, 10.633], [2.352, 7.379, 5.662], [8.678, 5.124, 7.556], [4.195, 2.002, 10.182], [8.964, 3.649, 9.646], [1.629, 8.667, 6.383], [9.301, 5.92, 10.94], [9.617, 9.811, 11.79], [1.243, 9.385, 9.353], [6.484, 0.266, 12.265], [1.655, 8.47, 8.009], [7.398, 9.168, 8.472], [0.034, 8.499, 11.941], [6.751, 1.617, 13.143], [3.562, 3.767, 11.956], [3.836, 0.393, 6.241], [2.869, 3.189, 7.471], [3.729, 6.212, 13.168], [0.127, 3.354, 7.775], [3.831, 5.388, 11.762], [7.943, 5.652, 6.192], [7.91, 9.407, 5.372], [10.333, 10.231, 9.298], [6.96, 10.434, 7.552], [1.101, 8.466, 10.719], [5.672, 6.67, 7.835], [6.789, 10.482, 5.931], [5.194, 10.15, 5.691], [2.359, 10.505, 9.668], [4.954, 8.631, 12.564], [5.534, 3.272, 6.597], [9.142, 10.516, 10.401], [0.074, 8.82, 5.895], [6.182, 8.06, 8.531], [6.534, 6.389, 6.504], [7.602, 4.289, 5.32], [2.514, 9.981, 5.989], [3.943, 3.288, 6.241], [4.858, 10.012, 10.24], [9.007, 8.393, 6.098], [5.03, 10.097, 11.869], [3.984, 0.674, 7.846], [2.973, 6.073, 6.41], [8.116, 2.613, 7.222], [3.692, 1.853, 5.487], [1.199, 4.864, 12.191], [1.766, 4.032, 9.557], [9.042, 3.619, 8.07], [3.614, 4.779, 5.587], [7.008, 1.477, 5.287], [5.371, 5.774, 11.334], [8.846, 6.849, 5.545], [2.857, 6.027, 10.644], [9.683, 7.112, 12.009], [8.65, 8.45, 7.696], [5.913, 5.393, 8.804], [3.864, 0.56, 9.449], [5.468, 2.562, 12.851], [8.322, 3.102, 11.088], [4.253, 2.284, 11.802], [6.516, 5.235, 10.276], [7.844, 9.672, 9.913], [6.791, 3.705, 10.727], [7.038, 2.917, 6.056], [8.746, 1.53, 10.687], [1.665, 5.462, 7.161], [3.881, 0.728, 12.326], [0.456, 6.032, 24.536], [6.639, 4.336, 18.84], [7.856, 4.28, 20.404], [8.096, 7.773, 22.527], [5.376, 0.778, 22.722], [9.317, 2.429, 20.832], [8.14, 2.522, 24.481], [7.225, 6.968, 12.872], [0.45, 2.532, 24.541], [0.074, 9.515, 19.277], [7.759, 7.833, 20.414], [5.287, 6.025, 19.067], [10.315, 6.282, 19.051], [0.449, 9.535, 24.542], [6.848, 4.273, 24.108], [2.631, 7.728, 20.33], [1.488, 9.475, 20.685], [3.42, 4.156, 15.333], [6.736, 2.502, 20.58], [3.985, 6.016, 20.878], [8.096, 4.271, 22.523], [8.14, 9.518, 24.487], [5.375, 4.278, 22.718], [1.598, 7.783, 24.113], [0.126, 0.78, 22.725], [7.834, 0.771, 20.386], [2.846, 7.789, 22.526], [8.235, 2.186, 16.791], [6.599, 7.65, 18.629], [8.096, 0.77, 22.529], [5.375, 7.781, 22.72], [5.859, 7.721, 15.064], [2.846, 4.296, 20.455], [0.123, 7.783, 22.726], [4.26, 2.529, 23.008], [6.846, 7.774, 24.111], [4.05, 0.94, 18.921], [5.411, 10.357, 16.717], [1.596, 0.783, 24.116], [8.145, 6.017, 24.482], [9.511, 2.527, 23.01], [3.95, 2.521, 20.894], [5.699, 2.526, 24.536], [2.892, 9.534, 24.486], [1.52, 5.748, 20.094], [7.954, 9.802, 16.536], [5.36, 2.565, 18.934], [9.188, 3.948, 16.694], [5.258, 4.336, 15.861], [9.274, 9.588, 20.884], [1.233, 0.754, 18.993], [2.782, 0.714, 20.41], [2.847, 4.281, 22.522], [2.897, 6.033, 24.477], [2.894, 2.536, 24.484], [9.513, 6.027, 23.009], [9.242, 6.066, 20.783], [6.847, 1.221, 14.701], [9.146, 7.982, 18.938], [9.509, 9.53, 23.013], [6.845, 0.773, 24.113], [3.954, 9.537, 20.805], [5.703, 6.027, 24.532], [4.264, 6.03, 23.004], [9.341, 0.81, 18.914], [0.125, 4.278, 22.724], [6.704, 6.067, 20.642], [6.724, 9.567, 20.486], [1.601, 4.28, 24.111], [4.259, 9.53, 23.011], [5.698, 9.526, 24.539], [2.846, 0.787, 22.529], [0.415, 2.855, 17.529], [9.441, 5.937, 17.307], [9.461, 4.048, 19.027], [3.968, 7.67, 18.892], [7.54, 4.813, 15.902], [9.045, 4.545, 11.839], [10.072, 4.262, 14.941], [0.229, 9.013, 16.432], [1.15, 7.834, 18.847], [5.579, 7.034, 13.477], [6.734, 0.904, 18.593], [5.422, 5.926, 17.027], [5.92, 5.204, 14.062], [5.56, 2.641, 16.92], [1.708, 4.734, 14.273], [0.656, 8.655, 13.468], [10.506, 2.291, 19.167], [7.424, 7.056, 16.675], [1.316, 6.621, 15.35], [0.151, 7.918, 15.098], [8.222, 5.119, 13.838], [9.012, 7.194, 14.933], [4.044, 4.258, 18.868], [5.22, 9.546, 18.803], [1.393, 2.813, 20.267], [6.966, 0.751, 16.533]]}, "notes_on_the_results": {"known_limit": "Where our DFT code holds a lanthanide's 4f shell in the core, it uses pslibrary's PAW files with an added f projector. That projector was set by agreement with VASP, so a repeat in VASP isn't wholly independent. "}, "run_times": ["melt and quench of 2 cells with the learned potential PET-MAD, 64 runs (170 atoms): 2,266 to 6,085 s each on 4 vCPUs (AMD EPYC, Intel Xeon).", "r²SCAN relaxation in our DFT code, 127 runs (170 atoms): 151 to 2,371 s each on 16 vCPUs (AMD EPYC, Intel Xeon).", "HSE06 single point in our DFT code, 4 runs (170 atoms): 523 to 592 s each on 16 vCPUs (AMD EPYC)."]}